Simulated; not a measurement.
{"film": "amorphous In–Ga–Zn oxide (In:Ga:Zn = 4:2:3)", "defect": "an oxygen vacancy", "method": "Plane-wave PAW DFT in VASP 6.6.1, with the potentials In_d, Ga_d_GW, Zn, O and H, at 450 eV, in a periodic amorphous cell of about 72 metal atoms, made self-consistent at the one k-point (¼, ¼, ¼). Each run begins with a rough one in PBEsol, which in a charged cell gives a BRMIX warning, as it starts from neutral atoms. Every run is a single point at a structure that r²SCAN relaxed in our DFT code, in a cell that a learned potential had quenched. A defect's structure is a minimum from a search about one site. It needn't be the lowest there, nor its charge the stable one. The cell has one defect for about 100 O, and a uniform background cancels any charge. Its O are matched to the perfect film's by the least movement, which also names any vacant site, and a distance from the defect is from the nearest of that site and its H. The O K edge is the absorption of X-rays by one O's 1s electron, in the dipole approximation, as the mean of three polarisations. The cell is made self-consistent, without spin, with a whole 1s electron or half of one taken from that O and from the cell, in the meta-GGA r²SCAN or LAK. With that density held, the empty levels are found at four special k-points. A line's energy is its level, plus the cost in total energy of the whole hole in the same functional, plus one constant for each method, which puts crystalline ZnO's highest peak at 537.6 eV, the median of seven published spectra, which span 1.1 eV. Lines are Gaussians, 1 eV wide at half height, and there are no vibrations or excitations of a second electron. Everything is for 528 to 548 eV. The edge is where the cross-section first reaches 0.25 Mb, the mean energy is weighted by it, and a peak is a maximum that stands out by 3% of the highest. An initial-state shift is the depth of r²SCAN's 1s level with no hole, less the mean in the perfect cell. For that, the levels of the half of the atoms that lie furthest from the defect are aligned with the perfect cell's. The O is the hydroxyl's, or at a vacancy the one within 4 Å whose level the vacancy changes most, up or down. It's compared with the O at the same site of the perfect film. A film's spectrum would be the mean over all its O. In, Ga and Zn count as bonded to O within 2.65, 2.35 and 2.5 Å, and to H within 2.45, 2.2 and 2.25, and H to O within 1.3.", "film's_making": "The film is modelled by 6 cubic, periodic and stoichiometric cells of 168 atoms, with no surface and no hydrogen of their own. A learned potential cooled each from a melt, at 10 K/ps from 1,900 to 700 K, at no pressure. 2 more of this film's cells were dropped for beginning to crystallise. r²SCAN relaxed the cells to zero pressure, though a cube keeps a shear stress of about 1 GPa, and aged them: it put a vacancy (neutral, and +2) or a proton at each O, or a hydride beside each metal atom, relaxed, undid that and relaxed again, and kept any form that was over 0.04 eV lower with no O–O or metal–metal bond. A wider search can still find lower ones. A sputtered or ALD film isn't made so, and its structure may differ.", "known_errors": "At three sites in r²SCAN with a whole hole, a 3×3×3 mesh in place of the four k-points changed the cross-section by 1% on average, and moved the edge and peaks by at most 0.1 eV, though a faint peak can come or go. No larger cell was tried, and no second code has repeated a spectrum.", "lab_check": "Six measured peaks of crystalline β-Ga₂O₃, In₂O₃ and Mg(OH)₂ were compared with our nearest ones. On the scale that we had fixed beforehand, from the highest peaks of ZnO and MgO, r²SCAN's with a whole hole were 1.0 eV off on average, or 30% of the peaks' spacing, which misses our bar of 15%. That matched different peaks of MgO, so after seeing the spectra we set the scale here on ZnO alone. On it the miss is 0.5 eV (15%) with a whole hole in either functional, which is no fresh test. Half a hole does as well on the oxides, but gives no separate first peak in the hydroxide. The heights weren't checked, and we found no measured spectrum of a film like these or of a defect.", "series": "O K edges: oxygen vacancies in amorphous In–Ga–Zn oxide (In:Ga:Zn = 4:2:3)", "cell": {"name": "cell 4, site 166", "atoms_with_no_defect": "In32 Ga16 Zn24 O96", "side_Å": 12.96, "film's_density_g/cm³": 6.04}, "charge": "0", "metals_about_the_vacant_site_in_the_perfect_film": "In2GaZn", "atoms_within_4_Å_of_the_defect_or_described_below,_by_their_numbers_in_this_cell,_xyz_in_Å": "the vacant site: 0.00 0.00 0.00; In 16: -1.45 0.41 0.72; Zn 55: 1.51 -0.69 0.87; In 26: 0.88 2.28 -0.47; O 85: -2.14 0.12 -1.33; O 74: 2.45 0.92 0.01; Ga 35: -1.27 -1.37 -1.84; O 78: 0.57 -0.54 2.68; O 140: -1.30 2.57 -0.25; O 152: 0.36 -1.39 -2.57; O 101: 1.27 -2.66 0.37; O 126: 0.14 1.92 -2.53; O 96: -1.50 -2.75 -0.60; O 90: 1.05 2.49 1.74; O 79: -1.90 1.43 2.49; Zn 68: -0.42 -3.28 1.03; O 95: -3.02 -0.89 1.56; In 9: 0.00 1.53 3.32; Zn 62: 2.84 1.69 1.84; In 29: 0.57 0.23 -3.82; O 123: 3.21 -1.23 1.89", "about_this_form": ["In r²SCAN this form's highest filled level lies over the conduction edge or within 0.3 eV of it, so in a larger cell the band may take its electrons."], "O": "atom 74", "is": "the most changed O within 4 Å", "neighbours_(and_how_many_O_each_metal_has)": "Zn at 2.02 Å (4 O), Zn at 2.05 Å (4 O), Zn at 2.11 Å (4 O), In at 2.13 Å (5 O)", "from_the_defect_Å": 2.62, "in_the_perfect_film": "Zn at 1.98 Å (4 O), Zn at 2.00 Å (4 O), In at 2.13 Å (6 O), Zn at 2.16 Å (5 O)", "moved_from_there_Å": 0.15, "initial-state_shift_in_r²SCAN_eV": 0.07, "of_which_the_change_from_the_perfect_film_eV": 0.35, "absorption_in_the_perfect_film": {"cross-section_in_Mb_at_every_0.5_eV_from_528_eV": {"r²SCAN, whole hole": "0.00 0.00 0.00 0.00 0.03 0.08 0.19 0.31 0.44 0.57 0.70 0.85 1.00 1.08 0.89 0.72 0.62 0.51 0.46 0.51 0.63 0.73 0.74 0.65 0.57 0.50 0.44 0.47 0.50 0.49 0.49 0.45 0.39 0.39 0.39 0.36 0.37 0.40 0.42 0.43 0.44", "r²SCAN, half a hole": "0.00 0.00 0.00 0.02 0.06 0.14 0.23 0.34 0.47 0.55 0.68 0.88 1.05 1.09 1.02 0.92 0.77 0.60 0.56 0.64 0.78 0.88 0.83 0.75 0.69 0.63 0.61 0.62 0.60 0.61 0.61 0.53 0.49 0.47 0.43 0.43 0.46 0.48 0.49 0.50 0.49", "LAK, whole hole": "0.00 0.00 0.00 0.01 0.03 0.10 0.21 0.33 0.47 0.61 0.75 0.91 1.05 1.03 0.79 0.64 0.56 0.47 0.45 0.50 0.59 0.68 0.70 0.61 0.53 0.47 0.43 0.46 0.50 0.49 0.48 0.44 0.38 0.39 0.38 0.36 0.37 0.40 0.42 0.42 0.43"}, "peaks_in_eV_(and_Mb)": {"r²SCAN, whole hole": "534.4 (1.08), 538.8 (0.75), 542.0 (0.50)", "r²SCAN, half a hole": "534.3 (1.10), 538.6 (0.88)", "LAK, whole hole": "534.2 (1.07), 538.8 (0.70), 542.0 (0.50)"}, "edge_eV": {"r²SCAN, whole hole": 531.25, "r²SCAN, half a hole": 531.1, "LAK, whole hole": 531.15}, "mean_energy_eV": {"r²SCAN, whole hole": 538.59, "r²SCAN, half a hole": 538.76, "LAK, whole hole": 538.52}}, "absorption_with_the_defect": {"cross-section_in_Mb_at_every_0.5_eV_from_528_eV": {"r²SCAN, whole hole": "0.00 0.00 0.00 0.00 0.02 0.09 0.22 0.37 0.51 0.62 0.75 0.95 1.07 1.05 0.93 0.74 0.58 0.46 0.41 0.48 0.63 0.72 0.70 0.59 0.49 0.42 0.36 0.38 0.43 0.44 0.41 0.40 0.40 0.41 0.40 0.37 0.35 0.38 0.43 0.45 0.46", "r²SCAN, half a hole": "0.00 0.00 0.01 0.04 0.10 0.19 0.30 0.46 0.59 0.64 0.78 1.00 1.12 1.17 1.12 0.93 0.70 0.54 0.53 0.67 0.83 0.89 0.81 0.68 0.58 0.50 0.49 0.51 0.50 0.47 0.47 0.48 0.49 0.48 0.44 0.41 0.43 0.47 0.49 0.50 0.50", "LAK, whole hole": "0.00 0.00 0.00 0.00 0.04 0.12 0.25 0.39 0.53 0.64 0.80 0.99 1.08 1.03 0.85 0.65 0.50 0.41 0.41 0.50 0.62 0.67 0.64 0.53 0.45 0.39 0.34 0.38 0.43 0.43 0.40 0.39 0.39 0.41 0.39 0.35 0.36 0.40 0.44 0.44 0.45"}, "peaks_in_eV_(and_Mb)": {"r²SCAN, whole hole": "534.1 (1.08), 538.6 (0.73), 542.3 (0.44)", "r²SCAN, half a hole": "534.6 (1.17), 538.4 (0.89)", "LAK, whole hole": "534.0 (1.08), 538.5 (0.67), 542.2 (0.44)"}, "edge_eV": {"r²SCAN, whole hole": 531.09, "r²SCAN, half a hole": 530.79, "LAK, whole hole": 530.98}, "mean_energy_eV": {"r²SCAN, whole hole": 538.38, "r²SCAN, half a hole": 538.36, "LAK, whole hole": 538.33}}, "change_from_the_perfect_film_eV": {"edge": {"r²SCAN, whole hole": -0.15, "r²SCAN, half a hole": -0.31, "LAK, whole hole": -0.16}, "mean energy": {"r²SCAN, whole hole": -0.21, "r²SCAN, half a hole": -0.39, "LAK, whole hole": -0.2}}, "run_times": ["r²SCAN ground state, with core levels and field gradients, in VASP, 2 runs (167 to 168 atoms): 431 to 445 s each on 16 vCPUs (AMD EPYC).", "r²SCAN single point with a core hole, and its absorption at that density, in VASP, 2 runs (167 to 168 atoms): 1,726 to 2,035 s each on 16 vCPUs (AMD EPYC, Intel Xeon).", "r²SCAN single point with half a core hole, and its absorption at that density, in VASP, 2 runs (167 to 168 atoms): 2,167 to 2,660 s each on 16 vCPUs (AMD EPYC, Intel Xeon).", "LAK single point with a core hole, and its absorption at that density, in VASP, 2 runs (167 to 168 atoms): 1,954 to 2,646 s each on 16 vCPUs (AMD EPYC, Intel Xeon).", "LAK ground state, with core levels and field gradients, in VASP, 2 runs (167 to 168 atoms): 510 to 807 s each on 16 vCPUs (Intel Xeon)."]}